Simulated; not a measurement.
{"formula": "Zr3SiO8", "space_group": "I-42m", "property": "core-level shift in X-ray photoemission", "of": {"line": "O 1s", "reference": "IrO₂, in space group 136"}, "method": {"name": "r²SCAN without spin–orbit coupling, with a core electron taken out of one atom in a supercell of 96 atoms, and the valence electrons relaxed (ΔSCF). Our own script subtracts the reference crystal's result", "program": "VASP 6.6.1, with our DFT code and pydefect 0.10.1 for a charged supercell's images", "known_error": "In our tests on 16 lines of oxides with a gap, 11 shifts were 0.4 to 1.5 eV above the measured ones, by 1.1 on average, and the others, which were Ti's and those of the narrow-gap Bi₂O₂Se, were up to 0.8 below them."}, "notes": ["The hole leaves the supercell charged. The screening part includes a correction of +0.44 eV for its periodic images, with the electrons' permittivity of 4.4 to 4.7 that our DFT code gives in r²SCAN.", "Counted from the valence band's top, as the known error's measurements of such crystals are too, a shift tells as much of that top as of the atom's charge. Counted from the Fermi level, as most spectra are, the line would lie higher by up to that top's real distance from the conduction band. The top is r²SCAN's, whose error differs between kinds of state, so a small shift between two crystals with unlike tops may be the functional's.", "The sites of O are numbered as the structure lists them, and a value without a site is the mean over its atoms.", "A positive shift is a higher binding energy than the reference's. The initial-state part is from the level's depth in the ground state, and the screening part is positive where the hole is screened less well than in the reference. Satellites, vibrations and surfaces are left out.", "The level's depth is from the crystal's own cell, and the screening part from two runs of the supercell with the same settings, with the hole and without. There the hole's atom is a species of its own, and the others may have softer PAW files.", "The reference was calculated at its measured structure.", "The remaining notes are on the crystal's structure and ground state.", "The gap in r²SCAN is typically 20 to 30% too narrow, by our tests."], "values": {"binding_energy_from_the_valence_band_top_eV": 528.2, "binding_energy_shift_eV": -1.8, "initial_state_part_eV": -3.56, "screening_part_eV": 1.76, "binding_energy_from_the_valence_band_top_by_site_eV": {"O1": 527.93, "O2": 528.46}, "binding_energy_shift_by_site_eV": {"O1": -2.07, "O2": -1.54}, "initial_state_part_by_site_eV": {"O1": -3.66, "O2": -3.46}, "screening_part_by_site_eV": {"O1": 1.59, "O2": 1.92}, "counted_from": "the valence band's top", "reference_counted_from": "the Fermi level"}, "structure": {"cell": {"a": 4.966, "c": 10.455}, "sites": [["Zr", "2a", 0, 0, 0], ["Zr", "4d", 0, 0.5, 0.25], ["Si", "2b", 0, 0, 0.5], ["O", "8i", 0.1893, 0.1893, 0.1613], ["O", "8i", 0.201, 0.201, 0.4161]], "relaxed_in": "r²SCAN", "starting_structure": "a calculated one from the Open Quantum Materials Database"}, "ground_state": {"method": "r²SCAN", "program": "our DFT code", "energy_above_hull_meV_per_atom": 47, "magnetic_order": "none"}, "run_times": {"this_property": ["Our DFT code, r²SCAN DFPT permittivity and Born charges with their ground state (12 atoms, 75 k-points, further k-points of its own for the field's response): 14 s on 4 vCPUs (AMD EPYC).", "pydefect, image-charge correction: 1 s on 4 vCPUs (AMD EPYC).", "Its runs, timed or not, include those on its reference."]}}